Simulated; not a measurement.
{"formula": "ZnGeN2", "space_group": "P2_1/c", "property": "refractive index and optical absorption", "method": {"name": "r²SCAN by independent particles, moved to HSE06's gap, without excitons, local fields, phonons or spin–orbit coupling", "program": "dft", "known_error": "In our tests on 54 crystals with direct gaps over 1.2 eV, it missed the refractive index measured below the gap by 3% on average, while Abbe numbers were about a quarter too high, and absorption near the edge was often only half the measured."}, "notes": ["The onsets share the error of HSE06's gap. In our tests on 150 semiconductors to which it gave 1 to 4 eV, HSE06 missed the measured gap by 0.3 eV on average, and was up to about 1 eV too narrow in ionic ones.", "The remaining notes are on the crystal's structure and ground state.", "The gap in r²SCAN is typically 20 to 30% too narrow, by our tests."], "structure": {"cell": {"a": 5.477, "b": 6.381, "c": 5.47, "beta": 91.22}, "sites": [["Zn", "4e", 0.1751, 0.1325, 0.4063], ["Ge", "4e", 0.3327, 0.6373, 0.4156], ["N", "4e", 0.2038, 0.6468, 0.101], ["N", "4e", 0.3206, 0.1218, 0.0766]], "relaxed_in": "r²SCAN", "starting_structure": "a calculated one from the Alexandria database"}, "values": {"refractive_index_at_long_wavelengths": 2.21, "electronic_permittivity": 4.9, "refractive_index_at_589_nm": 2.29, "refractive_index_at_589_nm_by_polarisation": {"at 19° from a": 2.28, "along b": 2.29, "at 20° from c": 2.3}, "birefringence_at_long_wavelengths": 0.026, "birefringence_at_589_nm": 0.023, "abbe_number": 20, "onset_of_direct_absorption_at_1_per_μm_eV": 3.08, "onset_above_band_gap_eV": 0.05, "onset_of_direct_absorption_at_10_per_μm_eV": 4.18, "direct_absorption_at_589_nm_per_μm": 0, "efficiency_of_an_ideal_solar_cell_0.5_μm_thick_by_direct_absorption_percent": 3.7}, "measured": ["Measured on ZnGeN2 (alloy, P63mc): refractive index 2.35 (film, at 632.8 nm, rutile prism coupling).", "Measured on ZnGeN2 (Pna21): refractive index 2.34 (film, at 632.8 nm, in the basal plane, TM guided mode, assumed to be n_y)."], "ground_state": {"method": "r²SCAN", "program": "dft", "energy_above_hull_meV_per_atom": 81, "magnetic_order": "none"}, "notes_on_the_results": {"notes": ["Every transition is moved up by 0.97 eV, which makes the least direct gap 3.03 eV, as in HSE06. That is also its band gap.", "The transition across r²SCAN's least direct gap, at Γ, is allowed: its Kane energy 2|p|²/m is 2.72 eV, as a mean over polarisations. Another strong transition lies only 0.05 eV higher, and isn't counted.", "Some polarisation reaches 1 per μm at 3.04 eV, and at 3.28 eV all of them do, a spread of 0.24 eV. The first polarisation lies at 40° from a and the last at 39° from c, 88° apart.", "Up to 10 eV, the mean ε₂, smoothed, has a peak of 6.0 at 7.4 eV.", "Sunlight (AM1.5G) offers 1.7 mA/cm² above the band gap of 3.03 eV, of which a film 500 nm thick on a mirror, with no reflection at its front, absorbs 1.5. With only the radiative loss of a perfect absorber with that gap, a film's efficiency would be 3.7%.", "The remaining notes are on the crystal's structure and ground state.", "The crystal lies 81 meV per atom above another structure of this formula, a measured one (COD 1528213) in space group Pna2_1."]}, "run_times": {"this_property": ["HSE06 single point with band energies (16 atoms, 54 k-points, bands at 4 k-points): 52 s on 16 vCPUs (AMD EPYC).", "r²SCAN single point with independent-particle optics, 2 runs (16 atoms, 90 k-points): 19 s (1 k-point for the optics, 23 empty bands) and 15 min (44 empty bands) on 4 vCPUs (AMD EPYC).", "Together these used 77 vCPU-minutes."]}}